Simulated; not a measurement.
{"formula": "Zn(NH3)CO3", "space_group": "Pna2_1", "property": "point defect", "of": {"defect": "O on N's site"}, "method": {"name": "r²SCAN+rVV10 supercell at one k-point, searched from several starting structures in PBEsol, corrected for its size, and set against HSE06's band edges", "program": "VASP 6.6.1, with our DFT code for the band edges and the permittivity, and pydefect 0.10.1 for the correction"}, "notes": ["Charges from +1 to −1 were calculated, in a supercell of 72 atoms whose images lie 9.2 Å apart. There, at one mean-value k-point, away from Γ, VASP relaxed twelve defect structures with PBEsol, and then, with r²SCAN+rVV10, the best at each charge that the defect held. A relaxation stops, often at its first step in the second functional, once it is predicted to gain under 4 meV more in the first or 8 meV in the second, and that gain is counted. One that runs out of steps may have up to 50 meV left. The size correction (after Kumagai and Oba) uses a static permittivity of 4.5 to 5.2 by axis.", "The remaining notes are on the crystal's structure and ground state.", "The gap in r²SCAN+rVV10 is typically 20 to 30% too narrow, by our tests."], "caution": "Some of these results are doubtful; see the notes after them.", "structure": {"cell": {"a": 9.197, "b": 7.544, "c": 5.256}, "sites": [["Zn", "4a", 0.1426, 0.1825, 0], ["C", "4a", 0.122, 0.8616, 0.2578], ["O", "4a", 0.0148, 0.1065, 0.7241], ["O", "4a", 0.1606, 0.7188, 0.3731], ["O", "4a", 0.218, 0.9687, 0.1745], ["N", "4a", 0.0607, 0.3455, 0.2605], ["H", "4a", 0.0446, 0.6304, 0.7112], ["H", "4a", 0.0612, 0.2818, 0.4321], ["H", "4a", 0.11, 0.4654, 0.2861]], "relaxed_in": "r²SCAN+rVV10", "starting_structure": "a calculated one from the Materials Project"}, "values": {"stable_charges": null, "transition_levels": null, "formation_energy_with_fermi_level_at_valence_band_top_eV": null, "formation_energy_with_fermi_level_in_mid_gap_eV": null}, "ground_state": {"method": "r²SCAN+rVV10", "program": "our DFT code", "energy_above_hull_meV_per_atom": 3, "magnetic_order": "none"}, "notes_on_the_results": {"notes": ["The band edges are HSE06's, by our DFT code, 5.8 eV apart. Aligned by the mean electrostatic potential, HSE06's valence-band top lies 0.92 eV below r²SCAN+rVV10's, and its conduction-band bottom 0.55 eV above r²SCAN+rVV10's, whose gap is 4.33 eV with the supercell's settings. Unless it is said below, a deep level stays put while those edges move, so its depth changes by that edge's shift.", "The defect's levels aren't settled, since at a charge of −1 the whole cell rearranged. Started from the same rearrangement, the perfect supercell gains nothing that matters in PBEsol, so the rearrangement is the defect's own, and reaches too far for this cell.", "The study goes on without counting those runs of the defect, so none of the numbers below is settled. As the Fermi level rises through the gap, the defect's charge goes from +1 to −1. (+1/−1) lies 3.54 eV above the valence-band top and 2.26 eV below the conduction-band bottom. It takes more than one electron at once (negative U), and there the charge 0 lies 0.95 eV higher. A missing state could only deepen the donor level.", "At a charge of +1, it has 2 H at 1.00 Å, where N had 3 H at 1.02 Å (of which 1 H is now 1.62 Å away), and one H atom has moved 0.9 Å away from the defect's site. At a charge of −1, it has 2 H at 0.98 Å, where N had 3 H at 1.02 Å (of which 1 H is now 2.81 Å away), and lies 2.6 Å off the site, and 2 H atoms have moved 1.7 to 2.1 Å off their sites.", "Formation energy, not settled: 1.64 eV with the Fermi level in mid-gap (−1.26 eV at the valence-band top and 0.01 eV at the conduction-band bottom), with chemical potentials, counted from the elements at 0 K, of −2.39 eV for O and −0.34 eV for N, in equilibrium with elemental C, solid ZnO from the Materials Project, solid ZnCO₃ from the Materials Project, solid NH₄CH₂O₂N from the Materials Project and solid (NH₄)₂CO₃·H₂O from OQMD. By these energies the crystal can't form from H₂, N₂ and O₂ at 1000 K and 1 bar (−0.71 eV for H, −1.03 eV for N and −1.10 eV for O), so, of the growths that its competing phases allow, the one that needs the least of those gases is taken, whether or not it is the best. Where the energy is below zero, the defect would form until it had moved the Fermi level. These energies put the crystal 3 meV per atom above its competing phases of other formulas, which is within the functional's error, so it is taken as level with them, which narrows the chemical potentials' range or fixes them.", "At a charge of −1 at least one starting structure didn't settle, or rearranged the whole cell, and is left out.", "At a charge of −1 it has moved so far that it is really an interstitial beside a vacancy. Only the nearest neighbours are listed, so longer bonds may be left out."], "on_the_method": {"known_error": "This sort of defect wasn't checked systematically, but donors' levels deeper than 0.1 eV were 0.4 eV from measured ones on average, and anion vacancies' 0.6 eV; formation energies were 0.5 eV off for Schottky and Frenkel pairs, nearly all in halides, and a like calculation of neutral oxygen vacancies was 0.8 eV off."}}, "run_times": {"this_property": ["Our DFT code, r²SCAN single point (36 atoms, 45 k-points): 16 s on 4 vCPUs (AMD EPYC).", "Our DFT code, r²SCAN single point (36 atoms, 120 k-points): 16 s on 16 vCPUs (AMD EPYC).", "Our DFT code, r²SCAN single point with band energies (36 atoms, 45 k-points, bands at 54 k-points): 19 s on 16 vCPUs (AMD EPYC).", "Our DFT code, r²SCAN single point with band energies (36 atoms, 45 k-points, bands at 4 k-points): 25 s on 4 vCPUs (AMD EPYC).", "Our DFT code, HSE06 single point (36 atoms, 18 k-points): 58 s on 16 vCPUs (AMD EPYC).", "Our DFT code, r²SCAN single point with band energies (36 atoms, 64 k-points, bands at 4 k-points): 11 s on 16 vCPUs (AMD EPYC).", "Our DFT code, r²SCAN DFPT Γ-point phonons, permittivity and Born charges with their ground state (36 atoms, 45 k-points, further k-points of its own for the field's response): 84 s on 16 vCPUs (AMD EPYC).", "pydefect, finite-size charge corrections, 13 runs: 2 to 3 s each on 4 vCPUs, summing to 30 s.", "Its runs, timed or not, include those on the perfect crystal, and any on an element, but not those behind its hull of competing phases."]}}